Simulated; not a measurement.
{"material": "amorphous Al₁O₁.₂₉N₀.₁₄ on monolayer WSe₂", "family": "amorphous insulators on monolayer channels", "design": {"channel": "WSe2", "host": "Al", "guest": null, "share": 0.5, "nitrogen": 0.1}, "what": "one periodic stack of amorphous Al₁O₁.₂₉N₀.₁₄ and monolayer WSe₂, with two interfaces", "formula": "Al61W12H8N9O82Se24", "method": "A stack is periodic, with one perfect trigonal prismatic sheet of 12 formula units between the two faces of a film of the insulator. The film was melted and quenched alone by the learned potential PET-MAD, with every mass set to 25 u, and four hydrogens on each face, which extra anions balance (two H₂O in an oxide). Restraints kept it within 21 Å, the anions apart, and each hydrogen on an anion near its face. That potential, with D3's dispersion, laid the sheet on the film and set the stack's height. Then r²SCAN+rVV10 relaxed its atoms for up to about eight steps at Γ, and r²SCAN at one other k-point lined up the sheet and the film's middle by the potentials at their atoms. The insulator's edges are medians over 6 cells of the glass alone, which PET-MAD quenched and r²SCAN relaxed. They are from PBE0 with 1/ε∞ of exact exchange, in one snapshot of PET-MAD's zero-point and 300 K vibrations. The sheet is cut from the 2H crystal, as r²SCAN+rVV10 relaxes that. Its edges are the free sheet's in HSE06, each moved as spin–orbit coupling moves r²SCAN's. The code is our DFT code, but for the crystal, the spin–orbit shifts and the glass's ε∞, which are VASP's.", "check_against_measurements": {"summary": "This method failed its check, against 20 barriers for holes by photoemission on MoS₂ and WS₂ of one or more layers. A change of insulator was 1.31 eV off (root mean square), where 0.5 was allowed and predicting no change gives 1.28. The values were 1.0 eV off, and the worst, one each of TiO₂ and ZnO, 2.5 eV. Three changes of channel on silica were 0.95 eV off, against 0.57. Six conduction edges by internal photoemission were from 0.4 eV too low to 1.4 eV too high. These figures are from before hydrogen was tethered to the anions in the melt. The channel's gap, which the barrier for electrons subtracts, is unchecked, as are the density, the permittivity and the bonds.", "properties": {}}, "caveats": ["The barriers rest on the dipoles of the film's faces, which the potential and the assumed amount of hydrogen set, and the standard errors leave that out. The potential feels no long-range field, and nothing keeps a film unpolarised. So a stack's barriers are for the film's middle, between faces whose own can differ by 2 eV. An insulator that is grown on a sheet may meet it quite differently, and its screening of the sheet's gap isn't included.", "A stack has a gap if r²SCAN gives it over 0.3 eV at its one k-point. The others are averaged in, and the mean is unsound if they are the majority.", "By our own rule, a cell is partly crystallised if its cations' strongest Bragg peak is over half a perfect crystal's. Glassy ones have 0.15 to 0.4 of it, and some lie between.", "The hybrid's gaps of these glasses can miss those of real films by about 2 eV either way. Silica's is 9.9 eV against a measured 8.9 (Afanas'ev and Stesmans, 2000).", "The quick quench leaves defects in some films, such as molecules of water, or silicon with under four anions."], "this_stack": {"electron_barrier_ev": 1.727, "hole_barrier_ev": 2.99, "r2scan_gap_at_one_k_point_ev": 2.076}, "mean_of_all_stacks": {"electron_barrier_ev": 1.203, "hole_barrier_ev": 3.514, "percent_with_a_gap": 100.0}, "partly_crystallised": false, "strongest_bragg_peak_of_the_cations": 0.196, "closest_pair_across_without_hydrogen": {"atoms": "Se–O", "angstrom": 2.88}, "hydrogens_on_no_anion": 0, "quench_ps": 14.7, "structure_from_learned_potential": {"lattice_angstrom": [[11.424, 0.0, 0.0], [-5.712, 9.894, 0.0], [0.0, 0.0, 25.056]], "sites_fractional": [["W", 0.1668, 0.6626, 0.0599], ["Se", 0.8329, 0.3295, 0.993], ["Se", 0.8309, 0.3292, 0.1253], ["W", 0.3314, 0.995, 0.0589], ["Se", 0.9999, 0.6621, 0.9942], ["Se", 0.9989, 0.6623, 0.126], ["W", 0.1669, 0.1643, 0.06], ["Se", 0.8335, 0.8301, 0.9936], ["Se", 0.8331, 0.8302, 0.1262], ["W", 0.3325, 0.4961, 0.0603], ["Se", 0.0002, 0.1632, 0.9935], ["Se", 0.9995, 0.1633, 0.126], ["W", 0.4993, 0.8303, 0.0598], ["Se", 0.1666, 0.4957, 0.9935], ["Se", 0.1651, 0.4956, 0.1265], ["W", 0.4987, 0.3297, 0.0594], ["Se", 0.1657, 0.9977, 0.9937], ["Se", 0.1666, 0.9966, 0.1261], ["W", 0.6669, 0.6635, 0.0599], ["Se", 0.3329, 0.3309, 0.9938], ["Se", 0.3333, 0.33, 0.1267], ["W", 0.8326, 0.9967, 0.0598], ["Se", 0.4994, 0.6625, 0.9943], ["Se", 0.4999, 0.6638, 0.1263], ["W", 0.6651, 0.1622, 0.0588], ["Se", 0.3324, 0.8286, 0.993], ["Se", 0.3326, 0.8302, 0.126], ["W", 0.8323, 0.496, 0.0593], ["Se", 0.4982, 0.1629, 0.9924], ["Se", 0.4971, 0.1606, 0.1241], ["W", 0.9998, 0.83, 0.06], ["Se", 0.6661, 0.4969, 0.9931], ["Se", 0.6661, 0.4955, 0.1255], ["W", 0.9992, 0.3295, 0.0598], ["Se", 0.6662, 0.9956, 0.9929], ["Se", 0.6658, 0.9974, 0.1259], ["Al", 0.7226, 0.2466, 0.2592], ["Al", 0.1287, 0.8482, 0.3011], ["O", 0.7965, 0.7043, 0.5537], ["Al", 0.9455, 0.0487, 0.787], ["O", 0.3308, 0.2585, 0.5309], ["O", 0.0296, 0.4577, 0.7755], ["O", 0.7837, 0.4186, 0.2811], ["O", 0.4347, 0.1477, 0.7177], ["Al", 0.685, 0.7896, 0.8231], ["O", 0.0591, 0.7794, 0.5838], ["Al", 0.1458, 0.4761, 0.5975], ["Al", 0.5718, 0.2362, 0.5627], ["Al", 0.9795, 0.8216, 0.8279], ["O", 0.2302, 0.0508, 0.5921], ["Al", 0.0392, 0.472, 0.706], ["Al", 0.567, 0.5167, 0.384], ["O", 0.9122, 0.9191, 0.6179], ["O", 0.3445, 0.9308, 0.4251], ["N", 0.3373, 0.904, 0.6553], ["Al", 0.0708, 0.1061, 0.4825], ["O", 0.097, 0.6788, 0.2908], ["Al", 0.2383, 0.0582, 0.768], ["O", 0.5733, 0.9475, 0.723], ["Al", 0.9468, 0.586, 0.4472], ["O", 0.1824, 0.0541, 0.7006], ["O", 0.0774, 0.1593, 0.6338], ["O", 0.4731, 0.543, 0.5095], ["Al", 0.9601, 0.2934, 0.8046], ["O", 0.9733, 0.8147, 0.686], ["O", 0.5774, 0.2472, 0.2322], ["O", 0.8893, 0.0252, 0.7185], ["Al", 0.3928, 0.8121, 0.5398], ["O", 0.0648, 0.2226, 0.802], ["O", 0.0358, 0.4432, 0.315], ["O", 0.0543, 0.9779, 0.7937], ["O", 0.6923, 0.7998, 0.4663], ["Al", 0.8851, 0.3602, 0.5161], ["O", 0.8583, 0.5233, 0.8474], ["O", 0.5913, 0.1165, 0.3049], ["Al", 0.9802, 0.2647, 0.3017], ["Al", 0.4507, 0.5868, 0.5745], ["Al", 0.0142, 0.5386, 0.837], ["O", 0.399, 0.2487, 0.284], ["O", 0.2075, 0.2129, 0.891], ["O", 0.0448, 0.185, 0.4285], ["Al", 0.9563, 0.064, 0.5786], ["O", 0.9857, 0.3657, 0.5752], ["O", 0.5408, 0.4011, 0.4412], ["N", 0.8602, 0.1772, 0.3613], ["O", 0.3542, 0.288, 0.6393], ["O", 0.8177, 0.1803, 0.773], ["O", 0.2832, 0.4461, 0.5914], ["O", 0.8377, 0.1845, 0.4835], ["Al", 0.7733, 0.5399, 0.5596], ["Al", 0.9055, 0.7629, 0.376], ["O", 0.1214, 0.6941, 0.4687], ["O", 0.5673, 0.7043, 0.7694], ["Al", 0.237, 0.0003, 0.4097], ["Al", 0.3421, 0.4947, 0.6716], ["N", 0.1058, 0.2053, 0.3188], ["O", 0.9483, 0.7929, 0.2984], ["O", 0.183, 0.0387, 0.4705], ["O", 0.8053, 0.954, 0.8266], ["O", 0.3092, 0.9131, 0.5358], ["O", 0.7955, 0.7164, 0.8186], ["O", 0.3782, 0.7341, 0.4748], ["O", 0.0381, 0.8431, 0.8916], ["O", 0.3585, 0.7525, 0.7885], ["O", 0.9562, 0.4175, 0.4459], ["Al", 0.9309, 0.5248, 0.3157], ["O", 0.6052, 0.3905, 0.6867], ["Al", 0.7233, 0.0923, 0.5334], ["Al", 0.3378, 0.6359, 0.8419], ["O", 0.4857, 0.1497, 0.62], ["O", 0.5042, 0.644, 0.408], ["Al", 0.3286, 0.1218, 0.6562], ["Al", 0.9732, 0.0937, 0.3671], ["Al", 0.5172, 0.7029, 0.4797], ["O", 0.5828, 0.4547, 0.7902], ["O", 0.4725, 0.158, 0.5012], ["O", 0.5609, 0.9748, 0.5094], ["Al", 0.7801, 0.463, 0.6807], ["O", 0.8832, 0.9192, 0.3813], ["Al", 0.0038, 0.7079, 0.7234], ["O", 0.0921, 0.2011, 0.5391], ["Al", 0.2361, 0.2937, 0.8299], ["O", 0.5974, 0.5316, 0.2542], ["Al", 0.5895, 0.3843, 0.2767], ["Al", 0.4378, 0.1156, 0.2732], ["Al", 0.4693, 0.5234, 0.7841], ["Al", 0.9313, 0.2574, 0.4263], ["O", 0.2599, 0.6459, 0.3765], ["N", 0.3305, 0.4797, 0.8297], ["O", 0.3359, 0.6022, 0.2929], ["Al", 0.5114, 0.0539, 0.6767], ["O", 0.0589, 0.7353, 0.7915], ["O", 0.8183, 0.0898, 0.5881], ["Al", 0.7517, 0.0696, 0.72], ["O", 0.3775, 0.6705, 0.6849], ["Al", 0.7601, 0.5478, 0.8018], ["Al", 0.4973, 0.041, 0.462], ["O", 0.5933, 0.1551, 0.4096], ["N", 0.9024, 0.5329, 0.5205], ["O", 0.1879, 0.6559, 0.8576], ["Al", 0.2302, 0.896, 0.599], ["O", 0.3229, 0.232, 0.7874], ["Al", 0.2854, 0.2577, 0.3307], ["Al", 0.2644, 0.7226, 0.6563], ["Al", 0.2687, 0.7497, 0.432], ["O", 0.8437, 0.5607, 0.7386], ["Al", 0.8352, 0.7997, 0.4951], ["O", 0.6995, 0.1404, 0.6673], ["Al", 0.6976, 0.8191, 0.3938], ["Al", 0.3711, 0.5781, 0.3635], ["O", 0.9208, 0.5966, 0.3758], ["Al", 0.5269, 0.4133, 0.6299], ["N", 0.7307, 0.2501, 0.5587], ["Al", 0.4768, 0.7781, 0.738], ["O", 0.598, 0.3935, 0.3486], ["Al", 0.2374, 0.7995, 0.8107], ["N", 0.5943, 0.4087, 0.563], ["O", 0.6217, 0.9153, 0.3768], ["Al", 0.0128, 0.0053, 0.6757], ["O", 0.9009, 0.7296, 0.4486], ["Al", 0.1839, 0.5999, 0.312], ["Al", 0.6699, 0.0817, 0.3607], ["O", 0.8221, 0.5789, 0.6287], ["O", 0.1103, 0.879, 0.3697], ["O", 0.5322, 0.7418, 0.867], ["O", 0.1568, 0.4485, 0.6697], ["Al", 0.2222, 0.2524, 0.5887], ["O", 0.2925, 0.9644, 0.8031], ["Al", 0.4709, 0.3167, 0.7411], ["Al", 0.3007, 0.0851, 0.5252], ["O", 0.715, 0.6755, 0.3688], ["O", 0.979, 0.3752, 0.8679], ["O", 0.3833, 0.4318, 0.3558], ["O", 0.3425, 0.1653, 0.3825], ["O", 0.5031, 0.7506, 0.5569], ["Al", 0.0776, 0.6657, 0.5404], ["O", 0.5094, 0.5586, 0.6341], ["Al", 0.8271, 0.2471, 0.6178], ["O", 0.1074, 0.6489, 0.695], ["N", 0.2172, 0.6602, 0.5827], ["Al", 0.9082, 0.7641, 0.616], ["O", 0.9318, 0.9692, 0.5132], ["O", 0.4023, 0.4367, 0.724], ["N", 0.8656, 0.226, 0.2448], ["O", 0.2864, 0.9637, 0.2768], ["Al", 0.5233, 0.2657, 0.3976], ["Al", 0.482, 0.3938, 0.5069], ["O", 0.8835, 0.3874, 0.6706], ["H", 0.3597, 0.5611, 0.2645], ["H", 0.8557, 0.1527, 0.2194], ["H", 0.6059, 0.548, 0.2164], ["H", 0.8792, 0.7553, 0.2715], ["H", 0.9194, 0.3409, 0.8983], ["H", 0.0018, 0.7676, 0.9156], ["H", 0.5415, 0.7391, 0.9055], ["H", 0.181, 0.1189, 0.8917]]}, "structure_after_r2scan": {"lattice_angstrom": [[11.424, 0.0, 0.0], [-5.712, 9.894, 0.0], [0.0, 0.0, 25.056]], "sites_fractional": [["W", 0.1543, 0.6476, 0.0619], ["Se", 0.8202, 0.3144, 0.9945], ["Se", 0.8184, 0.3149, 0.1273], ["W", 0.3184, 0.9797, 0.0607], ["Se", 0.9877, 0.6476, 0.9955], ["Se", 0.9863, 0.6479, 0.128], ["W", 0.1547, 0.1497, 0.062], ["Se", 0.8199, 0.8151, 0.9949], ["Se", 0.8209, 0.8152, 0.1284], ["W", 0.3195, 0.4804, 0.0628], ["Se", 0.9876, 0.1484, 0.995], ["Se", 0.9872, 0.1485, 0.1285], ["W", 0.4866, 0.8155, 0.0619], ["Se", 0.1543, 0.4807, 0.9954], ["Se", 0.1521, 0.4806, 0.1292], ["W", 0.486, 0.3147, 0.0615], ["Se", 0.1536, 0.984, 0.995], ["Se", 0.1538, 0.9815, 0.1283], ["W", 0.6543, 0.6483, 0.0619], ["Se", 0.3207, 0.3164, 0.9954], ["Se", 0.321, 0.3145, 0.1295], ["W", 0.8203, 0.9817, 0.0618], ["Se", 0.4859, 0.6472, 0.9962], ["Se", 0.4873, 0.6488, 0.1287], ["W", 0.6525, 0.1475, 0.0607], ["Se", 0.3198, 0.8133, 0.9944], ["Se", 0.3196, 0.8151, 0.1284], ["W", 0.8195, 0.4812, 0.0609], ["Se", 0.4853, 0.1479, 0.9941], ["Se", 0.4836, 0.1447, 0.1265], ["W", 0.9873, 0.8159, 0.0614], ["Se", 0.6526, 0.4815, 0.9945], ["Se", 0.6539, 0.4803, 0.1277], ["W", 0.9863, 0.3144, 0.0619], ["Se", 0.6534, 0.9806, 0.9947], ["Se", 0.6535, 0.9827, 0.1283], ["Al", 0.7262, 0.251, 0.2589], ["Al", 0.1325, 0.8529, 0.3005], ["O", 0.7993, 0.708, 0.5534], ["Al", 0.9487, 0.051, 0.7868], ["O", 0.3338, 0.2621, 0.5306], ["O", 0.0339, 0.4614, 0.7755], ["O", 0.7878, 0.4237, 0.28], ["O", 0.4374, 0.1506, 0.7175], ["Al", 0.6874, 0.7927, 0.8227], ["O", 0.0618, 0.7824, 0.5835], ["Al", 0.149, 0.479, 0.5972], ["Al", 0.5746, 0.2394, 0.5623], ["Al", 0.9814, 0.8232, 0.8277], ["O", 0.2341, 0.0541, 0.5918], ["Al", 0.0423, 0.4752, 0.7058], ["Al", 0.571, 0.5204, 0.3828], ["O", 0.9154, 0.9224, 0.6175], ["O", 0.3475, 0.9344, 0.4248], ["N", 0.3415, 0.9071, 0.6546], ["Al", 0.0736, 0.1098, 0.4819], ["O", 0.1011, 0.6839, 0.2901], ["Al", 0.2408, 0.0605, 0.7681], ["O", 0.577, 0.9496, 0.7227], ["Al", 0.9499, 0.5902, 0.4464], ["O", 0.1854, 0.0566, 0.7004], ["O", 0.0815, 0.1625, 0.6333], ["O", 0.4758, 0.5464, 0.5092], ["Al", 0.9626, 0.2965, 0.8043], ["O", 0.9758, 0.8172, 0.6858], ["O", 0.5812, 0.2507, 0.2314], ["O", 0.8932, 0.0294, 0.7182], ["Al", 0.396, 0.8153, 0.5396], ["O", 0.0661, 0.2244, 0.8023], ["O", 0.04, 0.448, 0.3133], ["O", 0.0567, 0.9799, 0.7939], ["O", 0.6956, 0.8029, 0.4658], ["Al", 0.8883, 0.3642, 0.5154], ["O", 0.8611, 0.5265, 0.8472], ["O", 0.5947, 0.1203, 0.3046], ["Al", 0.984, 0.2689, 0.3011], ["Al", 0.4551, 0.5912, 0.5742], ["Al", 0.0169, 0.5417, 0.837], ["O", 0.4035, 0.2528, 0.2835], ["O", 0.2073, 0.2116, 0.891], ["O", 0.0484, 0.1898, 0.428], ["Al", 0.9597, 0.0674, 0.5782], ["O", 0.9891, 0.3697, 0.5747], ["O", 0.5442, 0.4046, 0.4404], ["N", 0.8638, 0.1807, 0.3606], ["O", 0.3574, 0.2914, 0.6387], ["O", 0.8203, 0.1862, 0.7719], ["O", 0.2868, 0.4497, 0.591], ["O", 0.8403, 0.1881, 0.4827], ["Al", 0.7757, 0.5434, 0.5592], ["Al", 0.909, 0.7667, 0.3753], ["O", 0.1249, 0.697, 0.468], ["O", 0.5691, 0.7054, 0.7694], ["Al", 0.2403, 0.0042, 0.4091], ["Al", 0.3454, 0.4974, 0.6715], ["N", 0.1089, 0.209, 0.3179], ["O", 0.9525, 0.7981, 0.2979], ["O", 0.186, 0.0423, 0.4699], ["O", 0.8071, 0.9574, 0.8257], ["O", 0.3117, 0.9154, 0.5355], ["O", 0.7974, 0.7188, 0.8184], ["O", 0.3818, 0.7379, 0.4742], ["O", 0.0362, 0.8399, 0.8919], ["O", 0.3606, 0.7542, 0.7877], ["O", 0.9593, 0.4213, 0.4449], ["Al", 0.9354, 0.5299, 0.3145], ["O", 0.6078, 0.3938, 0.6865], ["Al", 0.7269, 0.0962, 0.5328], ["Al", 0.3403, 0.6382, 0.8415], ["O", 0.4892, 0.1539, 0.6198], ["O", 0.5067, 0.6467, 0.4074], ["Al", 0.3316, 0.1255, 0.6559], ["Al", 0.9774, 0.0983, 0.3664], ["Al", 0.5201, 0.7057, 0.4787], ["O", 0.5849, 0.4552, 0.7902], ["O", 0.4748, 0.161, 0.5009], ["O", 0.564, 0.9789, 0.5091], ["Al", 0.7825, 0.4662, 0.6805], ["O", 0.8874, 0.9237, 0.3812], ["Al", 0.0068, 0.7107, 0.7232], ["O", 0.0951, 0.2045, 0.5386], ["Al", 0.2374, 0.2952, 0.8302], ["O", 0.598, 0.5362, 0.2555], ["Al", 0.593, 0.3884, 0.2757], ["Al", 0.4422, 0.1201, 0.2727], ["Al", 0.4719, 0.5246, 0.7842], ["Al", 0.9336, 0.261, 0.4256], ["O", 0.2633, 0.6489, 0.3756], ["N", 0.333, 0.4816, 0.8296], ["O", 0.3402, 0.606, 0.2921], ["Al", 0.5145, 0.0567, 0.6759], ["O", 0.062, 0.7379, 0.7913], ["O", 0.8221, 0.094, 0.5875], ["Al", 0.7544, 0.0728, 0.7198], ["O", 0.3809, 0.6732, 0.6844], ["Al", 0.762, 0.5499, 0.8017], ["Al", 0.5005, 0.045, 0.4615], ["O", 0.5967, 0.1593, 0.4092], ["N", 0.9049, 0.5366, 0.5198], ["O", 0.191, 0.6585, 0.8574], ["Al", 0.2331, 0.8987, 0.5986], ["O", 0.3239, 0.2338, 0.7873], ["Al", 0.2888, 0.2617, 0.3295], ["Al", 0.2677, 0.7254, 0.656], ["Al", 0.2721, 0.753, 0.4313], ["O", 0.8467, 0.5636, 0.7385], ["Al", 0.8386, 0.8031, 0.4946], ["O", 0.7024, 0.1432, 0.6667], ["Al", 0.7019, 0.8233, 0.3933], ["Al", 0.3749, 0.5817, 0.3624], ["O", 0.9245, 0.6007, 0.3749], ["Al", 0.5302, 0.4169, 0.6297], ["N", 0.734, 0.2541, 0.5581], ["Al", 0.4799, 0.7803, 0.7376], ["O", 0.6019, 0.3972, 0.3478], ["Al", 0.2403, 0.8015, 0.8103], ["N", 0.5966, 0.412, 0.5626], ["O", 0.6258, 0.9189, 0.376], ["Al", 0.0162, 0.0084, 0.6753], ["O", 0.9046, 0.7339, 0.448], ["Al", 0.1883, 0.6046, 0.3106], ["Al", 0.6736, 0.0853, 0.3602], ["O", 0.8246, 0.5819, 0.6284], ["O", 0.1137, 0.8824, 0.3694], ["O", 0.5346, 0.7468, 0.8661], ["O", 0.1601, 0.4515, 0.6695], ["Al", 0.2255, 0.2566, 0.5882], ["O", 0.2947, 0.9665, 0.8032], ["Al", 0.4726, 0.3184, 0.7411], ["Al", 0.3033, 0.0885, 0.5248], ["O", 0.7189, 0.6798, 0.3683], ["O", 0.9796, 0.3774, 0.8677], ["O", 0.3872, 0.4355, 0.3549], ["O", 0.3458, 0.169, 0.3819], ["O", 0.5068, 0.7547, 0.5566], ["Al", 0.0806, 0.669, 0.5397], ["O", 0.512, 0.5615, 0.6339], ["Al", 0.8299, 0.2508, 0.6172], ["O", 0.1103, 0.652, 0.6946], ["N", 0.2205, 0.6633, 0.5821], ["Al", 0.911, 0.7675, 0.6157], ["O", 0.935, 0.9726, 0.5126], ["O", 0.4045, 0.4389, 0.724], ["N", 0.8673, 0.2266, 0.2443], ["O", 0.29, 0.9688, 0.2761], ["Al", 0.5267, 0.2695, 0.3966], ["Al", 0.4844, 0.397, 0.506], ["O", 0.8868, 0.3915, 0.6702], ["H", 0.3666, 0.5682, 0.2632], ["H", 0.8487, 0.1424, 0.2238], ["H", 0.6117, 0.563, 0.2188], ["H", 0.8837, 0.7666, 0.271], ["H", 0.9167, 0.3421, 0.897], ["H", 0.9911, 0.762, 0.9147], ["H", 0.5485, 0.7628, 0.904], ["H", 0.1716, 0.1155, 0.8905]]}, "definitions": "The barrier for holes is the channel's valence edge less the insulator's, and that for electrons is the insulator's conduction edge less the channel's. By our own rule, the glass's valence edge passes over one filled level for every 20 anions, which in oxides usually puts it 0.2 to 0.7 eV under the highest, and with nitrogen can put it further. Its conduction edge passes over up to as many empty levels that are spread over fewer than ten atoms.", "run_times": ["r²SCAN and HSE06 on the channel in our DFT code, 2 runs (3 to 12 atoms): 24 to 45 s each on 16 vCPUs (AMD EPYC, Intel Xeon).", "melt, quench and vibrations of the glass with PET-MAD, 6 runs (124 atoms): 1,336 to 3,092 s each on 4 vCPUs (AMD EPYC, Intel Xeon).", "r²SCAN relaxation of the glass in our DFT code, 6 runs (124 atoms): 96 to 401 s each on 16 vCPUs (AMD EPYC, Intel Xeon).", "levels of the glass in our DFT code, once with HSE06 and twice with dielectric-dependent PBE0, 6 runs (124 atoms): 102 to 258 s each on 16 vCPUs (AMD EPYC, Intel Xeon).", "melt and quench of the film with PET-MAD, 16 runs (160 atoms): 1,714 to 3,637 s each on 4 vCPUs (AMD EPYC).", "relaxation of the sheet on the film with PET-MAD and D3, 16 runs (196 atoms): 325 to 859 s each on 4 vCPUs (AMD EPYC, Intel Xeon).", "r²SCAN+rVV10 relaxation of the stack in our DFT code, 16 runs (196 atoms): 58 to 157 s each on 16 vCPUs (AMD EPYC, Intel Xeon)."]}